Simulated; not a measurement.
{"formula": "Ba5Nb4O15", "space_group": "P-3m1", "property": "an insulator's quasiparticle gap, as photoemission measures it", "method": {"name": "G₀W₀, starting from the crystal as relaxed in r²SCAN", "program": "dft", "settings": {"start": "HSE06"}, "as_run": ["G₀W₀ from HSE06, by the DFT code, on the structure that r²SCAN relaxed in the DFT code, with the screening's full dependence on frequency and without spin–orbit coupling or phonons."], "by_quantity": ["band gap, least direct gap: G₀W₀ from HSE06"], "in_general": "One step of many-body perturbation theory corrects a starting functional's band edges for screened exchange and correlation. Excitons, phonons and spin–orbit coupling, which usually lower absorption edges, are left out. Started from r²SCAN it averaged 0.1 eV above 24 simple solids' measured gaps, and started from HSE06 0.3, scattering by 0.2. From r²SCAN, shallow filled d levels left gaps too narrow, by 1.4 eV in CuCl and 0.5 in ZnO, probably partly because our basis is incomplete. The DFT code calculates the quasiparticle levels. Our own scripts extrapolate them in plane waves and k-points, interpolate the corrections onto the crystal's denser bands, and for heavy atoms may estimate spin–orbit coupling from its effect in r²SCAN."}, "notes": ["G₀W₀ from HSE06, by the DFT code, on the structure that r²SCAN relaxed in the DFT code, with the screening's full dependence on frequency and without spin–orbit coupling or phonons."], "values": {"band_gap_by_G₀W₀_from_HSE06_in_eV": 4.83, "least_direct_gap_by_G₀W₀_from_HSE06_in_eV": 4.84, "excess_of_the_least_direct_gap_over_the_band_gap_by_G₀W₀_from_HSE06_in_eV": 0}, "structure": {"cell": {"a": 5.811, "c": 11.821}, "sites": [["Ba", "1a", 0, 0, 0], ["Ba", "2d", "1/3", "2/3", 0.2083], ["Ba", "2d", "1/3", "2/3", 0.5708], ["Nb", "2c", 0, 0, 0.317], ["Nb", "2d", "1/3", "2/3", 0.8948], ["O", "3e", 0.5, 0, 0], ["O", "6i", 0.1634, 0.8366, 0.3871], ["O", "6i", 0.1696, 0.8304, 0.8082]], "relaxed_in": "r²SCAN", "starting_structure": "a measured one from the Crystallography Open Database"}, "notes_on_the_results": {"notes": ["Band gap by G₀W₀: 4.83 eV, direct, at Γ. Other k-points, in another valley or along a flat band, lie so near an edge in energy that whether the gap is direct is too close to tell. Taken at face value, the valence band is about as high at A as at Γ, and the conduction band is 0.04 eV higher at A than at Γ. In r²SCAN the valence-band top is at A, where G₀W₀'s band is too near its own top to tell which is higher.", "In HSE06, G₀W₀'s two edge states lie 4.15 eV apart. With bare exact exchange in place of HSE06's exchange and correlation they would lie 13.2 eV apart, so screening takes back 8.4 eV. The quasiparticles' weights Z are 0.78 at the top and 0.82 at the bottom.", "Convergence: 18 k-points, with the screening and the empty bands cut off at 100 eV, give an unconverged 4.58 eV. Extrapolating the mesh, from 9 and 18 points, changes that by +0.01 eV. Extrapolating the basis, by runs with harder PAW files and cutoffs of up to 260 eV on a coarser mesh, from r²SCAN, and by a remainder that is fitted to higher cutoffs in small cells, changes it by +0.24 eV. The numerical error is about ±0.07 eV, mostly from the basis.", "Spin–orbit coupling changes r²SCAN's gap by under 0.02 eV."], "on_the_method": {"caveats": ["The numerical error is about ±0.07 eV, mostly from the basis."], "uncertainty_of_the_calculation": {"band gap": "0.07 eV"}}}, "run_times": {"this_calculation": ["G₀W₀@HSE06 quasiparticle energies with their ground state (24 atoms, 9 k-points, 881 bands, 100 eV screening cutoff): 88 min on 4 vCPUs (AMD EPYC).", "G₀W₀@HSE06 quasiparticle energies with their ground state (24 atoms, 18 k-points, 881 bands, 100 eV screening cutoff): 9.9 min on 16 vCPUs (AMD EPYC).", "G₀W₀@r²SCAN quasiparticle energies with their ground state, 2 runs (24 atoms, 4 k-points): 1.8 min (881 bands, 100 eV screening cutoff) and 8.8 min (941 bands, 105 eV screening cutoff) on 4 vCPUs (AMD EPYC).", "G₀W₀@r²SCAN quasiparticle energies with their ground state (24 atoms, 4 k-points, 1,760 bands, 165 eV screening cutoff): 6.6 min on 16 vCPUs (Intel Xeon).", "G₀W₀@r²SCAN quasiparticle energies with their ground state (24 atoms, 4 k-points, 3,387 bands, 260 eV screening cutoff): 8.4 min on 60 vCPUs (AMD EPYC).", "r²SCAN single point with band energies (24 atoms, 36 k-points, bands at 5 k-points): 11 s on 4 vCPUs (AMD EPYC).", "r²SCAN+SOC single point with band energies (24 atoms, 36 k-points, with a search for the band edges over many further k-points): 6.3 min on 16 vCPUs (AMD EPYC).", "Together these used 21 vCPU-hours."]}}